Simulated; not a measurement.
{"formula": "Sr2SnS4", "space_group": "Ama2", "property": "point defect", "of": {"defect": "Sb on Sn's site"}, "method": {"name": "r²SCAN+rVV10 supercell at one k-point, searched from several starting structures in PBEsol, corrected for its size, and set against HSE06's band edges", "program": "VASP 6.6.1, with our DFT code for the band edges and the permittivity, and pydefect 0.10.1 for the correction"}, "notes": ["Charges from +1 to −1 were calculated, in a supercell of 56 atoms whose images lie 12.3 Å apart. There, at one mean-value k-point, away from Γ, VASP relaxed twelve defect structures with PBEsol, and then, with r²SCAN+rVV10, the best at each charge that the defect held. A relaxation stops, often at its first step in the second functional, once it is predicted to gain under 4 meV more in the first or 8 meV in the second, and that gain is counted. One that runs out of steps may have up to 50 meV left. The size correction (after Kumagai and Oba) uses a static permittivity of 10.5 to 11.2 by axis.", "The remaining notes are on the crystal's structure and ground state.", "The gap in r²SCAN+rVV10 is typically 20 to 30% too narrow, by our tests."], "caution": "Some of these results are doubtful; see the notes after them.", "structure": {"cell": {"a": 9.981, "b": 10.312, "c": 7.269}, "sites": [["Sr", "4a", 0, 0, 0], ["Sr", "4b", 0.25, 0.1912, 0.4607], ["Sn", "4b", 0.25, 0.2773, 0.9725], ["S", "4b", 0.25, 0.0701, 0.8145], ["S", "4b", 0.25, 0.4396, 0.7378], ["S", "8c", 0.0546, 0.2742, 0.1646]], "relaxed_in": "r²SCAN+rVV10", "starting_structure": "a measured one from the Crystallography Open Database"}, "values": {"host_band_gap_eV": 3.61, "stable_charges": [1, -1], "further_charges_may_be_stable": true, "transition_levels": [{"charges": "+1/-1", "above_valence_band_eV": 2.15, "below_conduction_band_eV": 1.45}], "formation_energy_with_fermi_level_at_valence_band_top_eV": {"+1": -1.13, "0": 1.06, "-1": 3.17}, "formation_energy_with_fermi_level_in_mid_gap_eV": 0.67, "growth_for_these_energies": {"favours_the_defect": "most", "chemical_potentials_from_elements_at_0_K_eV": {"Sb": -0.53, "Sn": -1.14}, "in_equilibrium_with": ["the phases into which the crystal would decompose, in its place", "solid SrS from the Materials Project", "solid SrSnS₃ from the Materials Project", "solid Sr₆Sb₆S₁₇ from the Materials Project", "solid Sr₂SnS₅ (structure by analogy)"]}, "capture_of_a_carrier": {"charge_before": -1, "captures": "hole", "zero_phonon_line_eV": 2.12, "relaxation_energy_eV": 1.05, "mean_phonon_energy_meV": 16, "huang_rhys_factor": 65.5, "classical_barrier_to_nonradiative_capture_eV": 0.27, "emission_peak_if_radiative_eV": 1.06, "emission_width_at_300_K_eV": 0.56}}, "ground_state": {"method": "r²SCAN+rVV10", "program": "our DFT code", "energy_above_hull_meV_per_atom": 20, "magnetic_order": "none"}, "notes_on_the_results": {"notes": ["Aligned by the mean electrostatic potential, HSE06's valence-band top lies 0.39 eV below r²SCAN+rVV10's, and its conduction-band bottom 0.17 eV above r²SCAN+rVV10's, whose gap is 3.05 eV with the supercell's settings. These values leave out spin–orbit coupling, which narrows the ground state's gap by 0.02 eV. Unless it is said below, a deep level stays put while those edges move, so its depth changes by that edge's shift.", "The level (+1/−1) takes more than one electron at once, but there the charge 0 lies 0.04 eV higher, so near that a negative U isn't shown.", "At a charge of +1, it has 4 S at 2.35 to 2.37 Å, where Sn had 4 S at 2.39 to 2.43 Å. At a charge of −1, it has 3 S at 2.45 Å, where Sn had 4 S at 2.39 to 2.43 Å (of which 1 S is now 3.31 Å away), and one S atom has moved 1.0 Å away from the defect's site.", "These energies put the crystal 20 meV per atom above its competing phases of other formulas, which is within the functional's error, so it is taken as level with them, which narrows the chemical potentials' range or fixes them.", "At a charge of −1 the defect can capture a hole from the valence-band top, which frees 2.12 eV. The atoms then move, by 10.0 amu^½ Å in mass-weighted distance, and give 1.05 eV to phonons, so the emission peaks at 1.06 eV. Of that relaxation, 0.15 eV is the correction for the cell's size, mostly for the ions' polarisation beyond it. The motion and its forces are only those within the cell. By the forces that set off that motion, the phonons' mean energy is 16 meV, and so the Huang–Rhys factor is 65. That makes the band 0.31 eV wide at half its height in the cold, and 0.56 eV at 300 K. The two states' parabolas cross 0.27 eV up, which is the classical barrier to capture without light. Any error in HSE06's gap passes into these energies. This capture is at the level (0/−1), 2.12 eV above the valence-band top and 1.49 eV below the conduction-band bottom. That isn't among the levels above, since the state at a charge of 0 misses being stable by 0.04 eV where it comes nearest. In that state, with one unpaired electron and 86% of the atoms' spin on three S and one Sb, it has 4 S at 2.44 to 2.53 Å, where Sn had 4 S at 2.39 to 2.43 Å. Stiff modes rule the phonons' mean energy, so the Huang–Rhys factor is a lower bound. The hole is taken from its band's edge, though by this method it first traps itself in this crystal, by 0.26 eV, which would lower the zero-phonon line by as much. In our tests in GaN, this method's emission peaks were 0.15 to 0.9 eV too low.", "With the Fermi level less than 1.13 eV above the valence-band top, or less than 0.43 eV below the conduction-band bottom, its energy is below zero, so it would form until it had pushed the Fermi level back.", "Only the nearest neighbours are listed, so longer bonds may be left out. HSE06 often makes so wide a gap too narrow, by a few tenths of an eV or, in the widest, by over 2 eV, so levels may lie further from one edge or both than is given, and one just inside the true gap may be missed. The edges' error also passes into the formation energies of charged states, and of those with a shallow or localised carrier."], "on_the_method": {"known_error": "Twenty donors' levels were 0.15 eV from measured ones on average, but the seven deeper than 0.1 eV were 0.4 off and the worst 1.4; formation energies were 0.5 eV off for Schottky and Frenkel pairs, nearly all in halides, and a like calculation of neutral oxygen vacancies was 0.8 eV off."}}, "run_times": {"this_property": ["Our DFT code, r²SCAN single point, 2 runs (14 atoms): 14 s (32 k-points) and 26 s (108 k-points) on 4 vCPUs (AMD EPYC).", "Our DFT code, r²SCAN single point with band energies (14 atoms, 32 k-points, bands at 55 k-points): 16 s on 16 vCPUs (AMD EPYC).", "Our DFT code, r²SCAN single point with band energies (14 atoms, 32 k-points, bands at 15 k-points): 21 s on 4 vCPUs (AMD EPYC).", "Our DFT code, HSE06 single point with band energies (14 atoms, 18 k-points, bands at 2 k-points): 54 s on 16 vCPUs (AMD EPYC).", "Our DFT code, r²SCAN single point with band energies (14 atoms, 63 k-points, bands at 4 k-points): 15 s on 4 vCPUs (AMD EPYC).", "Our DFT code, r²SCAN DFPT Γ-point phonons, permittivity and Born charges with their ground state (14 atoms, 32 k-points, further k-points of its own for the field's response): 35 s on 16 vCPUs (AMD EPYC).", "pydefect, finite-size charge corrections, 12 runs: 2 to 3 s each on 4 vCPUs (AMD EPYC), summing to 25 s.", "Its runs, timed or not, include those on the perfect crystal, and any on an element, but not those behind its hull of competing phases."]}}